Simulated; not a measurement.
{"formula": "Ba4CaTi5O15", "space_group": "P4/mmm", "property": "large polarons", "method": {"name": "r²SCAN, by Fröhlich's model and Feynman's solution of it, from the band masses, the Born charges and the vibrations at Γ", "program": "dft", "known_error": "In our tests on six simple semiconductors and halides, the electrons' coupling lay within 20% of the value that follows from measurements in five (listed by Devreese, arXiv:cond-mat/0004497) and was half of it in CuCl (whose measured phonon we took from memory), and holes, edges of d or f bands and compounds of Pb, Bi or Po weren't tested."}, "notes": ["The remaining notes are on the crystal's structure and ground state.", "The gap in r²SCAN is typically 20 to 30% too narrow, by our tests."], "caution": "Some of these results are doubtful; see the notes after them.", "values": {"electron_frohlich_coupling": null, "electron_polaron_binding_meV": null, "electron_polaron_mass_m_e": null, "hole_frohlich_coupling": null, "hole_polaron_binding_meV": null, "hole_polaron_mass_m_e": null, "mean_longitudinal_polar_phonon_meV": null}, "structure": {"cell": {"a": 3.967, "c": 19.827}, "sites": [["Ba", "2g", 0, 0, 0.196], ["Ba", "2g", 0, 0, 0.3988], ["Ca", "1a", 0, 0, 0], ["Ti", "1d", 0.5, 0.5, 0.5], ["Ti", "2h", 0.5, 0.5, 0.095], ["Ti", "2h", 0.5, 0.5, 0.2975], ["O", "1c", 0.5, 0.5, 0], ["O", "2e", 0, 0.5, 0.5], ["O", "2h", 0.5, 0.5, 0.1966], ["O", "2h", 0.5, 0.5, 0.3988], ["O", "4i", 0, 0.5, 0.0925], ["O", "4i", 0, 0.5, 0.2974]], "relaxed_in": "r²SCAN", "starting_structure": "a calculated one from the Materials Project"}, "ground_state": {"method": "r²SCAN", "program": "dft", "energy_above_hull_meV_per_atom": 22, "magnetic_order": "none"}, "notes_on_the_results": {"notes": ["A vibration at Γ is imaginary, at 198i cm⁻¹, so the crystal would distort. That vibration's kinetic energy is 56% O and 42% Ti. The model can't be solved with that vibration. ε∞, which doesn't depend on the vibrations, is 5.95."]}, "run_times": {"this_property": ["r²SCAN DFPT Γ-point phonons, permittivity and Born charges with their ground state (25 atoms, 50 k-points, further k-points of its own for the field's response): 78 s on 16 vCPUs (AMD EPYC).", "r²SCAN single point with band energies, 2 runs (25 atoms, 32 k-points, bands at 49 k-points): 12 s each on 16 vCPUs.", "Together these used 27 vCPU-minutes."]}}